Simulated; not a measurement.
{"formula": "Y3HfP4", "space_group": "Cmmm", "property": "plasma frequency and Fermi velocity", "method": {"name": "r²SCAN", "program": "The DFT code and BoltzTraP2 26.3.1", "known_error": "In our tests on 28 metals, its plasma frequencies missed the measured ones by 13% in the median and were mostly too high, most of all in the magnets Fe and FeSn, at 1.7 and 2.6 times the measured."}, "notes": ["BoltzTraP2 interpolated the bands from 504 irreducible k-points. The sums over the Fermi surface are at 300 K, without spin–orbit coupling. The plasma frequency is Drude's, unscreened. All electrons are taken to have one mean free path λ, which isn't calculated. Correlations that make electrons heavier are left out."], "structure": {"cell": {"a": 7.876, "b": 11.086, "c": 3.916}, "sites": [["Y", "2a", 0, 0, 0], ["Y", "4f", 0.25, 0.25, 0.5], ["Hf", "2b", 0.5, 0, 0], ["P", "4h", 0.264, 0, 0.5], ["P", "4i", 0, 0.2577, 0]], "relaxed_in": "r²SCAN", "starting_structure": "a calculated one from the Alexandria database"}, "values": {"plasma_frequency_eV": 4.18, "rms_fermi_velocity_1e5_m_per_s": 8.47, "resistivity_times_mean_free_path_1e-16_ohm_m2": 24.0, "lowest_plasma_frequency_eV": 4.13, "highest_plasma_frequency_eV": 4.25, "resistivity_times_mean_free_path_along_best_axis_1e-16_ohm_m2": 23.5, "resistivity_times_mean_free_path_along_worst_axis_1e-16_ohm_m2": 24.5}, "ground_state": {"method": "r²SCAN", "program": "dft", "energy_above_hull_meV_per_atom": 12, "magnetic_order": "none"}, "notes_on_the_results": {"notes": ["The plasma frequency is 4.25 eV along c, 4.16 along b and 4.13 along a, with a root mean square of 4.18. On their own k-mesh, these sums have 0.20 states per eV and atom at the Fermi level.", "The resistivity times λ is 23.5 × 10⁻¹⁶ Ω m² along c, 24.1 along a and 24.5 along b, with a harmonic mean of 24.0."]}, "run_times": {"this_property": ["r²SCAN single point with band energies (8 atoms, 250 k-points, bands at 80 k-points): 17 s on 4 vCPUs (AMD EPYC).", "r²SCAN single point with band energies, 4 runs (8 atoms, 250 k-points): from 7 s (bands at 198 k-points) to 12 s (bands at 504 k-points) on 16 vCPUs (AMD EPYC), summing to 42 s.", "BoltzTraP2, band interpolation and Boltzmann transport, 3 runs (8 atoms, 4 bands): from 5 s (198 irreducible k-points) to 11 s (504 irreducible k-points) on 4 vCPUs (Intel Xeon), summing to 22 s.", "Together these used 14 vCPU-minutes."]}}